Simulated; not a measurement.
{"formula": "C5H8O3", "space_group": "C2/c", "property": "effective masses", "method": {"name": "r²SCAN+rVV10 without spin–orbit coupling or phonons, as the bare bands' conductivity masses, averaged over each edge's carriers at 300 K", "program": "The DFT code and BoltzTraP2 26.3.1"}, "notes": ["A carrier's mass is the harmonic mean over directions.", "The distance to the next band is the least at one k-point, among the states within 0.1 eV of the edge.", "Coordinates of k are in the reciprocal axes of the conventional cell.", "The remaining notes are on the crystal's structure and ground state.", "In a crystal of molecules, the gap in r²SCAN+rVV10 was typically 35 to 45% narrower than by G₀W₀ in our tests."], "structure": {"cell": {"a": 11.108, "b": 6.7, "c": 7.154, "beta": 100.94}, "sites": [["C", "4e", 0, 0.0509, 0.25], ["C", "8f", 0.0625, 0.2715, 0.8183], ["C", "8f", 0.1676, 0.351, 0.735], ["H", "8f", 0.0558, 0.3452, 0.9517], ["H", "8f", 0.155, 0.5112, 0.713], ["H", "8f", 0.1711, 0.2792, 0.599], ["H", "8f", 0.2546, 0.3282, 0.8326], ["O", "4e", 0, 0.231, 0.25], ["O", "8f", 0.0827, 0.0605, 0.8644]], "relaxed_in": "r²SCAN+rVV10", "starting_structure": "a measured one from the Crystallography Open Database"}, "values": {"electron_mass_mₑ": 4.0, "electron_masses_by_direction_mₑ": {"at 2° from c": 2.1, "along b": 6.1, "at 2° from the normal to the bc plane": 8.0}, "electron_density_of_states_mass_mₑ": 3.9, "effective_density_of_conduction_states_at_300_K_per_cm3": 1.9e+20, "conduction_bottom_at": "zone-boundary point k = (1, 0, 0)", "distance_to_the_next_conduction_band_eV": 0.4, "hole_mass_mₑ": 4.0, "hole_masses_by_direction_mₑ": {"at 6° from [10−1]": 2.8, "along b": 3.8, "at 23° from the normal to the ab plane": 8.0}, "hole_density_of_states_mass_mₑ": 4.7, "effective_density_of_valence_states_at_300_K_per_cm3": 2.6e+20, "valence_top_at": "zone-boundary point k = (1, 0, 0)", "distance_to_the_next_valence_band_eV": 0.0}, "ground_state": {"method": "r²SCAN+rVV10", "program": "dft", "energy_above_hull_meV_per_atom": 152, "magnetic_order": "none"}, "notes_on_the_results": {"notes": ["The remaining notes are on the crystal's structure and ground state.", "Its volume ends 6% smaller than in the measured structure from which it began. The calculation leaves out thermal and zero-point expansion.", "Another structure of this formula, a measured one (COD 2238479) in space group P2_1/c, made of separate C₅H₈O₃ molecules whose atoms are bonded differently, lies 18 meV per atom below the crystal."], "on_the_method": {"known_error": "We have no test on crystals of molecules or on bands as narrow as its electrons' and holes', whose masses depend strongly on the functional, and whose real carriers often hop as small polarons."}}, "run_times": {"this_property": ["r²SCAN+rVV10 single point with band energies, 6 runs (32 atoms, 36 k-points): from 7 s (bands at 5 k-points) to 17 s (bands at 293 k-points) on 16 vCPUs, summing to 58 s.", "BoltzTraP2, band interpolation and Boltzmann transport (32 atoms, 7 bands, 439 irreducible k-points): 28 s on 4 vCPUs (Intel Xeon).", "Together these used 17 vCPU-minutes."]}}